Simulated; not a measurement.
{"formula": "LaSnSb", "space_group": "Cmcm", "property": "orbital make-up of the electronic states", "method": {"name": "r²SCAN+rVV10, with Löwdin's projections of the states", "program": "our DFT code", "known_error": "In our tests on 61 crystals, our DFT code and VASP agreed within 0.05 eV on a centre and 1 point on a share nine times in ten, but another choice of orbitals often changes a share by 10 to 60% of itself, and typically moves a centre by 0.1 eV, or by 0.3 for an early metal's d and 0.7 for a metal's p."}, "notes": ["Our DFT code projects the states on free atoms' orbitals, made orthogonal by Löwdin's method, and our own script averages over energy, so counts and shares are approximate.", "A shell's centre is the mean energy of the middle 80% of its filled states, over all its element's atoms, and its marks are the means around their 10% and 90% points. Its count includes its share of the bonds, so a formally empty shell has one too.", "Energies are from the Fermi level, and states are counted down to −12 eV, or −17 for La 5d, Sn 5s, Sn 5p, Sb 5s and Sb 5p. A shell may have gaps between its marks, so its centre is a mean and needn't be a level. Weight in a distant band can pull a mark far out, and the centre too.", "Densities of states are of both spins, and are converged to about 5%, except beside narrow peaks and in dips. Those at the Fermi level are averaged over about 0.1 eV, so beside a steep edge they take in its tail.", "The rest of the states lies in shells that aren't named, such as most elements' outer s, or in no orbital, as between the atoms. Most metals' empty p shells aren't projected on, so their neighbours' counts and shares take in part of that weight.", "The d shell of La is wide enough to take in part of the neighbours' states, so its weight in the filled states and at the Fermi level can be too high.", "The f shell of La is empty in the free atom, so its count is mixed in from other states, and its weight in the filled states and at the Fermi level depends much on the projection.", "These states are calculated without spin–orbit coupling, which would split Sb 5p and Sn 5p."], "values": {"filled_shells": {"La 5d": {"electrons_per_atom": 2.3, "centre_eV": null, "lower_mark_eV": null, "upper_mark_eV": -0.5}, "La 4f": {"electrons_per_atom": 0.2, "centre_eV": -1.52, "lower_mark_eV": -4.9, "upper_mark_eV": -0.2}, "Sn 5s": {"electrons_per_atom": 1.5, "centre_eV": -6.9, "lower_mark_eV": -8.9, "upper_mark_eV": -3.5}, "Sn 5p": {"electrons_per_atom": 2.5, "centre_eV": -2.14, "lower_mark_eV": null, "upper_mark_eV": -0.5}, "Sb 5s": {"electrons_per_atom": 1.6, "centre_eV": -9.36, "lower_mark_eV": -10.6, "upper_mark_eV": -6.2}, "Sb 5p": {"electrons_per_atom": 3.2, "centre_eV": -2.8, "lower_mark_eV": -4.6, "upper_mark_eV": -1.1}}, "states_at_the_fermi_level_per_eV_per_atom": 0.45, "mean_states_per_eV_per_atom_in_ranges_from_the_fermi_level": {"−1.5 to 0 eV": 0.63, "−0.3 to 0 eV": 0.44, "0 to 0.3 eV": 0.42, "0 to 1.5 eV": 0.57}, "shares_at_the_fermi_level_percent": {"La 5d": 32, "Sn 5p": 29, "Sb 5p": 22, "La 4f": 8, "Sn 5s": 4, "Sb 5s": 1, "the rest": 4}, "states_at_the_fermi_level_per_eV_per_atom_of_its_element": {"La 5d": 0.43, "La 4f": 0.11, "Sn 5s": 0.056, "Sn 5p": 0.38, "Sb 5s": 0.011, "Sb 5p": 0.3}}, "structure": {"cell": {"a": 4.563, "b": 17.303, "c": 4.415}, "sites": [["La", "4c", 0, 0.1013, 0.25], ["Sn", "4c", 0, 0.7492, 0.25], ["Sb", "4c", 0, 0.4343, 0.25]], "relaxed_in": "r²SCAN+rVV10", "starting_structure": "a calculated one from the Alexandria database"}, "ground_state": {"method": "r²SCAN+rVV10", "program": "our DFT code", "energy_above_hull_meV_per_atom": 130, "magnetic_order": "none"}, "notes_on_the_results": {"notes": ["Part of La 5d lies far down, among the s bands, which pull its lower mark down to −7.8 eV, and can pull its centre too, which comes out at −2.45 eV, so neither is given as a value.", "Part of Sn 5p lies far down, among the s bands, which pull its lower mark down to −6.3 eV, so that isn't given as a value.", "Within 1.5 eV of the Fermi level the density of states, per eV and atom and averaged over about 0.1 eV, is highest (0.97) at −1.35 eV. It stays above half of that from −1.68 to −0.58 eV, which reaches beyond those 1.5 eV. Within 1.5 eV of the Fermi level it is lowest (0.39) at −0.05 eV."]}, "run_times": {"this_property": ["Our DFT code, r²SCAN+rVV10 single point with density of states (6 atoms, 8×8×8 k-mesh, 15×15×15 k-mesh for the density of states): 29 s on 16 vCPUs (AMD EPYC)."]}}